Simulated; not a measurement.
{"formula": "NiIr2Pt", "space_group": "Pmm2", "property": "magnetic ground state among collinear orders", "method": {"name": "r²SCAN", "program": "dft", "known_error": "On metals of V to Ni other than oxides and halides in our tests, it told rightly whether a magnet has a net moment or is an antiferromagnet in 82 of 96, made strong magnets' net moments 14% too large on average, and gave moments to 13 of 22 that have no magnetic order. Its competing phases and elements may have used any of our builds. Put on one zero, their energies agreed within 0.13 meV per atom in nine of ten, but about one magnetic run in fifty ended in another state."}, "notes": ["The moments are spins alone, and a site's is that within a sphere whose radius is about 0.4 of its atom's shortest bond.", "A label such as Ir1 counts that element's sites, in the structure's order.", "The values with spin–orbit coupling rest on a further run, with no atom moved and the spins started along c. All the others leave it out.", "Moments that are too large can reverse the polarisation's sign, as they do in iron.", "In our tests r²SCAN made most magnetic metals' net moments too large, a few by over half. A weak moment can be several times too large, and even a large one may not be real."], "caution": "Some of these results are doubtful; see the notes after them.", "values": {"magnetic_order": "ferromagnetic", "kind_of_order_is_decided_in_this_method": false, "net_moment_μB_per_formula_unit": 0.71, "magnetisation_T": 0.15, "site_moments_μB": {"Ni": 0.53, "Ir1": 0.05, "Ir2": 0.1, "Pt": 0.07}, "spin_polarisation_at_fermi_level_percent": -5, "with_spin_orbit": {"sizes_of_spin_moments_μB": {"Ni": 0.49}, "net_spin_moment_μB_per_formula_unit": 0.67}, "without_it_on_the_same_k_points": {"sizes_of_spin_moments_μB": {"Ni": 0.54}, "net_spin_moment_μB_per_formula_unit": 0.72}, "list_of_orders": [{"order": "spins opposed in all of the Ni–Ni pairs at 2.71 Å, all at 3.76 Å and all at 5.36 Å", "energy_meV_per_magnetic_atom": -0.4}, {"order": "parallel spins", "energy_meV_per_magnetic_atom": 0}, {"order": "spins opposed in all of the Ni–Ni pairs at 2.71 Å, none at 3.76 Å and all at 5.36 Å (0.3 μB on Ni)", "energy_meV_per_magnetic_atom": 2.0}, {"order": "spins opposed in none of the Ni–Ni pairs at 2.71 Å, none at 3.76 Å and all at 5.36 Å", "energy_meV_per_magnetic_atom": 2.0}]}, "structure": {"cell": {"a": 2.714, "b": 3.76, "c": 5.36}, "sites": [["Ni", "1a", 0, 0, 0], ["Ir", "1a", 0, 0, 0.4828], ["Ir", "1d", 0.5, 0.5, 0.2462], ["Pt", "1d", 0.5, 0.5, 0.7556]], "relaxed_in": "r²SCAN", "starting_structure": "a calculated one from the Alexandria database"}, "ground_state": {"method": "r²SCAN", "program": "dft", "energy_above_hull_meV_per_atom": 72}, "notes_on_the_results": {"notes": ["By their coarse meshes of k-points, the list's energies can be several meV off.", "The polarisation is averaged over about 0.1 eV, and is negative since it favours the minority spin.", "The magnetic order is undecided, since the lowest states are too close to rank with confidence. One of them has opposed spins and no net moment, and the values are for another. DFT often gives a metal weak moments that the real one lacks, so this one's may not be real.", "This is the lowest state found from ten collinear starts. The list's distances and energies, per Ni, are from rougher runs with fewer k-points, on the structure relaxed from parallel spins. With the two compared states relaxed and with the full k-points, the best other state lies 0.9 meV per Ni higher. The list leaves out further states, from +3.0 up."]}}